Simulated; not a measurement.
{"host": "amorphous Pd₈₀Si₂₀", "what": "The cells of an amorphous conductor, as hosts for diffusing guests.", "lab_check": "Only four hosts' densities were compared with measured ones, and with no pass mark. The main method's was 3% under that of Ta–Si–N (from Pokela et al.'s atomic density, 1991), 7% over that of Ni–P (Ogi et al., 2002), 0.2% under that of CuZr (as quoted in arXiv:2508.11989), and 3% under that of Pd₄Si (as quoted by Rodríguez et al., 2022).", "method": "Plane-wave PAW r²SCAN, with a Gaussian smearing of 0.1 eV. The lattices and values are on a shifted 2×2×2 mesh, and the atoms were last relaxed at the one k-point (¼, ¼, ¼). PBEsol's and RPBE's densities only scale those cells to the same pressure. The states at the Fermi level are a mean over 0.5 eV, of both spins. Neighbours lie within 0.45 Å of the sum of the two covalent radii.", "cells": "3 periodic cells with no surface, chosen from four or five for a low energy and no strong Bragg peak, though so small a cell can be partly ordered or demixed. Learned potentials quenched them from the melt (NEP89, under 1 GPa, at about 2 and 8 K/ps). The learned PET-MAD-S 1.6 annealed each briefly and kept whichever of 490 or more local disturbances, swaps of unlike atoms among them, lowered it, and r²SCAN relaxed it to about zero stress. Such a glass can still settle further, and a deposited film can be more porous, less pure or crystalline.", "atoms_in_a_cell": {"Pd": 80, "Si": 20}, "in_r²SCAN_without_spin": {"density_g_cm3": 10.2, "one_cell's_rough_bulk_modulus_GPa": 170, "states_at_the_Fermi_level_per_eV_and_atom": 0.42, "mean_Bader_charges_e": {"Pd": -0.27, "Si": 1.08}}, "density_g_cm3": {"r²SCAN": 10.2, "PBEsol": 10.4, "RPBE": 9.72}, "neighbours_in_r²SCAN": {"Pd around Pd": {"count": 9.67, "mean_Å": 2.86}, "Si around Pd": {"count": 2.11, "mean_Å": 2.48}, "Pd around Si": {"count": 8.45, "mean_Å": 2.48}}, "cells_in_r²SCAN_Å": [{"lattice": [[11.282, 0.071, -0.094], [0.073, 11.504, -0.101], [-0.096, -0.103, 11.377]], "atoms": "Pd 0.81 2.15 6.13; Pd 1.02 6.21 2.64; Pd 9.82 8.63 10.63; Pd 0.55 8.82 1.52; Pd 3.93 7.18 7.04; Pd 8.64 8.90 1.81; Pd 9.99 3.28 10.18; Pd 2.88 0.50 9.76; Pd 7.64 1.72 6.80; Pd 8.99 8.10 5.02; Pd 2.52 4.04 1.42; Pd 3.17 9.58 0.79; Pd 3.43 2.30 7.61; Pd 6.45 8.00 5.92; Pd 2.70 6.00 4.79; Pd 0.34 1.18 3.26; Pd 7.16 8.36 10.21; Pd 2.24 9.40 6.52; Pd 9.66 10.65 8.84; Pd 11.06 3.94 1.52; Pd 4.62 10.65 3.05; Pd 5.28 10.70 5.80; Pd 0.32 5.33 10.65; Pd 1.04 3.87 4.06; Pd 5.43 9.24 8.10; Pd 8.12 10.88 -0.13; Pd 7.77 2.70 4.15; Pd 9.83 3.78 5.65; Pd 10.08 6.67 0.99; Pd 0.26 8.56 8.41; Pd 5.24 2.02 5.54; Pd 7.03 9.73 3.92; Pd 0.77 10.45 10.52; Pd 4.55 7.60 10.35; Pd 9.14 5.23 3.22; Pd 9.66 0.94 5.14; Pd 2.85 0.43 5.62; Pd 5.25 10.42 10.61; Pd 4.57 4.16 3.61; Pd 6.59 6.18 7.81; Pd 7.89 10.43 6.63; Pd 6.29 1.57 0.20; Pd 7.13 3.88 10.57; Pd 10.97 6.13 5.18; Pd 2.53 6.88 0.48; Pd 5.71 1.54 2.89; Pd 4.29 5.13 8.94; Pd 8.52 4.16 7.94; Pd 6.00 3.23 8.22; Pd 2.13 6.66 9.04; Pd 6.87 4.02 2.01; Pd 2.02 10.45 3.40; Pd 10.74 6.05 7.94; Pd 4.61 4.57 6.33; Pd 1.80 4.63 7.06; Pd 7.34 6.48 0.82; Pd 7.95 1.41 9.52; Pd 10.47 11.32 1.06; Pd 5.50 0.63 8.49; Pd 1.00 -0.06 7.91; Pd 10.13 1.61 7.90; Pd 5.85 8.76 1.36; Pd 2.85 9.31 9.21; Pd 2.96 1.91 3.31; Pd 8.78 6.07 9.91; Pd 4.45 6.68 2.54; Pd 8.72 8.11 7.90; Pd 7.00 7.00 3.40; Pd 3.72 0.84 0.94; Pd 8.17 0.23 2.74; Pd 10.38 10.17 3.55; Pd 8.93 2.21 1.07; Pd 1.43 2.94 9.31; Pd 0.96 8.25 4.50; Pd 0.95 1.81 0.25; Pd 7.17 5.02 5.32; Pd 10.53 9.95 6.30; Pd 4.08 2.80 10.38; Pd 4.85 5.23 0.36; Pd 4.00 8.55 4.58; Si 1.63 11.38 1.30; Si 7.25 10.52 8.96; Si 10.98 3.73 7.82; Si 10.12 0.90 10.48; Si 6.27 11.06 1.42; Si 9.97 2.89 3.37; Si 8.93 4.64 0.68; Si 2.61 8.09 2.71; Si 5.14 6.37 4.84; Si 2.96 3.13 5.34; Si 10.29 7.64 3.13; Si 7.07 0.45 4.92; Si 0.64 11.28 5.25; Si 1.45 7.08 6.69; Si 4.70 3.06 1.39; Si 2.58 4.67 10.53; Si 3.65 10.98 7.66; Si 6.28 6.06 10.07; Si 8.80 6.19 6.50; Si 0.72 7.84 10.62"}, {"lattice": [[11.22, -0.027, -0.032], [-0.029, 11.693, -0.143], [-0.032, -0.141, 11.25]], "atoms": "Pd 3.94 0.24 0.24; Pd 5.69 10.46 9.51; Pd 2.34 7.05 9.25; Pd 5.17 2.75 4.63; Pd 0.84 8.54 0.01; Pd 10.05 0.75 2.26; Pd 10.01 8.88 6.37; Pd 3.42 9.41 7.44; Pd 7.37 2.94 9.25; Pd 9.83 2.50 7.70; Pd 0.65 3.41 3.74; Pd 3.64 0.27 8.64; Pd 9.86 6.57 7.79; Pd 9.08 4.00 11.15; Pd 1.08 1.05 7.40; Pd 1.59 1.20 1.83; Pd 5.74 10.86 6.90; Pd 5.58 9.84 0.81; Pd 3.46 11.45 3.05; Pd 7.52 8.95 8.03; Pd 4.94 6.62 2.65; Pd 5.22 8.09 5.88; Pd 1.20 5.99 4.93; Pd 7.43 8.07 1.86; Pd 9.93 9.26 1.63; Pd 4.80 2.42 10.14; Pd 9.35 1.31 10.77; Pd 1.56 0.88 10.22; Pd 7.58 9.60 5.25; Pd 5.13 7.76 8.59; Pd 3.36 9.34 10.25; Pd 7.74 4.36 6.91; Pd 2.50 3.25 0.24; Pd 8.17 5.65 3.74; Pd 9.78 9.94 8.86; Pd 3.19 8.75 1.61; Pd 0.46 4.71 1.31; Pd 7.86 0.20 8.75; Pd 5.86 0.12 4.54; Pd 1.22 10.17 8.77; Pd 0.83 7.35 2.53; Pd 0.83 4.89 7.63; Pd 5.12 3.36 7.30; Pd 1.49 10.35 5.78; Pd 0.97 0.90 4.62; Pd 6.72 1.06 0.20; Pd 1.21 7.80 6.93; Pd 6.41 4.10 2.57; Pd 7.48 1.67 2.93; Pd 9.18 7.81 10.47; Pd 7.27 1.67 6.39; Pd 2.68 3.59 5.71; Pd 5.03 7.34 -0.04; Pd 3.04 4.43 2.85; Pd 3.47 6.04 6.83; Pd 10.05 4.71 5.56; Pd 11.00 11.05 -0.03; Pd 5.29 9.31 3.41; Pd 7.15 5.80 0.52; Pd 9.72 11.57 6.62; Pd 0.15 3.16 9.89; Pd 9.62 2.01 4.84; Pd 2.82 8.29 4.35; Pd 4.73 4.66 0.64; Pd 9.62 6.45 1.40; Pd 7.42 6.12 9.11; Pd 2.55 6.24 0.59; Pd 11.12 5.86 10.18; Pd 4.46 5.14 9.33; Pd 9.39 3.57 2.51; Pd 7.78 7.01 6.16; Pd 10.15 10.56 4.13; Pd 3.55 0.86 5.93; Pd 9.59 7.85 3.89; Pd 7.77 10.68 2.55; Pd 2.67 2.97 8.44; Pd 8.13 10.30 11.05; Pd 5.72 5.38 5.09; Pd 1.11 10.17 2.75; Pd 4.52 2.20 1.98; Si 5.70 0.12 2.15; Si 8.24 0.10 4.80; Si 5.84 5.83 7.40; Si 6.85 8.40 10.28; Si 0.07 8.07 9.01; Si 10.62 5.55 3.33; Si 11.03 2.47 0.93; Si 9.38 4.54 8.87; Si 3.52 6.00 4.46; Si 2.10 4.77 9.84; Si 7.62 3.46 4.65; Si 2.03 10.64 0.58; Si 4.00 10.26 5.28; Si 2.91 2.09 3.79; Si 6.77 3.44 0.29; Si 5.74 1.24 8.27; Si 6.76 7.57 4.06; Si 0.47 8.52 4.70; Si 0.42 2.97 6.14; Si 10.70 0.43 9.03"}, {"lattice": [[11.225, 0.066, -0.037], [0.066, 11.451, -0.08], [-0.038, -0.08, 11.513]], "atoms": "Pd 4.12 9.58 6.18; Pd 9.83 4.66 8.22; Pd 8.46 10.52 0.81; Pd 11.12 11.42 9.00; Pd 8.11 0.89 4.71; Pd 0.27 7.40 5.19; Pd 4.88 2.86 9.99; Pd 1.59 3.25 5.33; Pd 5.65 9.93 8.66; Pd 7.05 6.94 3.89; Pd 10.64 2.87 10.27; Pd 11.17 9.76 6.73; Pd 1.81 1.73 0.18; Pd 7.81 5.21 11.29; Pd 0.17 5.08 3.85; Pd 11.07 6.69 1.49; Pd 7.52 2.41 10.99; Pd 3.41 1.11 5.38; Pd 3.67 3.44 0.93; Pd 8.89 8.45 5.51; Pd 4.23 5.25 8.19; Pd 9.20 7.12 9.97; Pd 3.07 4.72 3.24; Pd 6.51 6.64 9.11; Pd 4.37 6.72 5.07; Pd 8.41 0.08 9.89; Pd 2.26 2.00 3.05; Pd 9.37 2.82 1.36; Pd 6.75 10.65 6.22; Pd 5.90 1.89 5.82; Pd 6.35 4.19 1.65; Pd 4.08 8.92 3.48; Pd 3.05 2.63 7.75; Pd 2.25 3.88 10.07; Pd 6.37 7.87 6.67; Pd 1.96 0.07 7.39; Pd 6.59 5.12 6.38; Pd 0.86 3.97 1.37; Pd 6.51 1.23 8.40; Pd 7.39 3.55 4.11; Pd 8.46 7.81 1.45; Pd 10.62 7.15 7.58; Pd 4.98 5.29 11.01; Pd 0.17 5.60 10.30; Pd 1.77 9.68 4.75; Pd 1.28 10.99 2.16; Pd 7.19 8.88 10.59; Pd 4.53 7.92 10.60; Pd 10.57 0.57 0.19; Pd 2.36 7.49 6.86; Pd 6.02 0.02 11.17; Pd 2.88 8.89 1.10; Pd 1.77 10.55 10.88; Pd 4.91 2.53 3.30; Pd 7.28 4.00 8.86; Pd 9.11 5.61 5.50; Pd 10.99 9.31 0.60; Pd 8.83 5.18 2.50; Pd 8.54 2.93 6.52; Pd 3.71 0.53 9.57; Pd 5.81 9.29 1.38; Pd 2.62 6.01 0.69; Pd 2.95 9.39 8.76; Pd 0.01 2.15 7.54; Pd 0.38 8.65 9.43; Pd 2.43 6.70 9.46; Pd 4.14 4.04 5.65; Pd 4.88 6.62 2.14; Pd 7.90 9.84 3.37; Pd 3.90 0.34 1.40; Pd 9.09 0.24 7.19; Pd 2.01 7.23 3.18; Pd 8.50 9.17 8.14; Pd 7.21 1.24 2.13; Pd 9.84 0.29 2.81; Pd 10.65 9.15 3.24; Pd 1.31 4.97 7.45; Pd 0.41 0.62 5.09; Pd 10.10 2.79 4.06; Pd 5.55 11.28 3.73; Si 6.09 9.03 4.61; Si 1.26 7.60 11.35; Si 2.11 5.75 5.20; Si 4.57 0.20 7.31; Si 10.72 4.01 6.03; Si 5.55 2.12 0.79; Si 8.98 2.16 8.76; Si 9.62 7.08 3.57; Si 5.45 3.30 7.61; Si 9.53 9.51 10.28; Si 3.16 11.12 3.51; Si 4.47 7.69 8.08; Si 1.53 1.62 9.36; Si 9.83 10.67 4.98; Si 4.14 10.15 11.02; Si 8.33 6.68 7.61; Si 5.52 4.93 3.84; Si 10.05 4.86 0.38; Si 6.43 7.11 0.41; Si 0.17 1.80 2.09"}], "run_times": ["r²SCAN relaxations of a host's cell, and its pressures in PBEsol and RPBE, in the DFT code, 4 runs (100 atoms): 30 to 44 s each on one H200.", "a search for open vacancies on the learned potential PET-MAD-S 1.6, 3 runs (100 atoms): 649 to 1,573 s each on 8 vCPUs (AMD EPYC, Intel Xeon).", "a search for paths on the learned potential PET-MAD-S 1.6, 3 runs (99 atoms): 1,220 to 2,088 s each on 4 vCPUs (AMD EPYC, Intel Xeon).", "r²SCAN relaxations and elastic bands in the DFT code, for a hop into a vacancy, 11 runs (99 atoms): 19 to 40 s each on one H200.", "searches for lower electronic states, and single points in r²SCAN, PBEsol and RPBE, in the DFT code, 2 runs (100 atoms): 31 to 34 s each on one H200.", "searches for lower electronic states, and single points in r²SCAN, PBEsol and RPBE, in the DFT code (100 atoms): 33 s on one H100.", "r²SCAN relaxations at two volumes in the DFT code (100 atoms): 12 s on one H100."]}